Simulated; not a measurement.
{"formula": "IrBr2Cl2", "space_group": "P2/m", "property": "Bader charges", "method": {"name": "r²SCAN+rVV10, with Bader's analysis of the density", "program": "our DFT code", "known_error": "In our tests on over 100 crystals, our DFT code's and VASP's mean charges of an element differed by 0.01 e in the median, and by about 0.3 e at most, in perchlorates, where our DFT code's match a calculation with all the electrons."}, "notes": ["Sites are numbered by element in the order of the structure's list, and are given only where an element's atoms differ by 0.05 e or more.", "A Bader charge is not an oxidation state: in a salt it's usually smaller, and in an alloy it also counts how the atoms share the space.", "Our own script averages the atoms' charges, and gives any maximum of the density on a bond between two like atoms of a non-metal or metalloid to those atoms.", "Electrons between the atoms, as in an electride, count as an atom's unless the density has a maximum there.", "The values leave out spin–orbit coupling.", "The remaining notes are on the crystal's structure and ground state.", "Without a U, r²SCAN+rVV10 can turn an insulating oxide or halide with moments into a metal.", "r²SCAN+rVV10 can give a metal moments that are too large, or that the real one lacks, and can choose the wrong order."], "caution": "The crystal's structure or ground state is in some doubt; see the notes after the results.", "structure": {"cell": {"a": 5.762, "b": 3.557, "c": 11.917, "beta": 92.77}, "sites": [["Ir", "2m", 0.0186, 0, 0.2577], ["Br", "2m", 0.2612, 0, 0.9015], ["Br", "2n", 0.1959, 0.5, 0.6498], ["Cl", "2m", 0.2944, 0, 0.403], ["Cl", "2n", 0.2222, 0.5, 0.173]], "relaxed_in": "r²SCAN+rVV10", "starting_structure": "a calculated one from the Alexandria database"}, "values": {"mean_charges_e": {"Ir": 0.97, "Br": -0.14, "Cl": -0.35}, "charges_of_unlike_sites_e": {"Br1": -0.2, "Br2": -0.08, "Cl1": -0.38, "Cl2": -0.32}, "mean_basin_volumes_Å3": {"Ir": 15.1, "Br": 28.7, "Cl": 24.8}}, "ground_state": {"method": "r²SCAN+rVV10", "program": "our DFT code", "energy_above_hull_meV_per_atom": 55, "magnetic_order": "antiferromagnetic"}, "notes_on_the_results": {"notes": ["The remaining notes are on the crystal's structure and ground state.", "The crystal's relaxation moved far from the starting structure.", "The crystal's relaxation began in space group P-1 with 10 atoms in the primitive cell, and ended within 0.03 Å of the higher symmetry of space group P2/m.", "In its magnetic order, a distortion shifts atoms by up to 0.02 Å, which is averaged out in the structure that is given.", "Spin–orbit coupling takes the ground state's density of states at the Fermi level from 0.57 to 0.70 per eV per atom."]}, "run_times": {"this_property": ["Our DFT code, r²SCAN+rVV10 single point with Bader charges (40 atoms, 108 k-points, spin-polarised): 2.7 min on 16 vCPUs (Intel Xeon)."]}}